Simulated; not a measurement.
{"formula": "Ti3B2", "space_group": "P4/mbm", "property": "magnetic moments under pressure", "method": {"name": "r²SCAN, from cells of slightly less and more volume with the shape and atoms relaxed, at 0 K", "program": "dft", "known_error": "In our tests of r²SCAN on three strongly magnetic metals, the net moment's fall with pressure was within 12% of the measured one in two of them, but three times too small in YFe₂, and in 29 crystals whose d ln m/d ln V was 1 or more, another meta-GGA found no magnetic order in half, and typically differed by a factor of two in the rest."}, "notes": ["The remaining notes are on the crystal's structure and ground state.", "r²SCAN can give a metal moments that are too large, or that the real one lacks, and can choose the wrong order."], "values": {"log_moment_slope_with_log_volume": 1.76, "hydrostatic_bulk_modulus_GPa": 177}, "structure": {"cell": {"a": 6.048, "c": 3.235}, "sites": [["Ti", "2a", 0, 0, 0], ["Ti", "4h", 0.1791, 0.6791, 0.5], ["B", "4g", 0.3968, 0.8968, 0]], "relaxed_in": "r²SCAN", "starting_structure": "a calculated one from the Open Quantum Materials Database"}, "ground_state": {"method": "r²SCAN", "program": "dft", "energy_above_hull_meV_per_atom": 77, "magnetic_order": "antiferromagnetic"}, "notes_on_the_results": {"notes": ["With 2% less and more volume (steps of 0.02 in ln V), and the shape and atoms relaxed, in the same magnetic order, the pressure changes by +3.67 and −3.40 GPa, which is a bulk modulus of 177 GPa. Each 1% of volume changes a by 0.30% and c by 0.40%.", "The integral of the spin density's size, which is 0.38 μB per atom, changes by −3.57% when squeezed and by +3.47% when stretched, so d ln m/d ln V is 1.76."]}, "run_times": {"this_property": ["r²SCAN relaxation in a fixed cell, 5 runs (20 atoms, 360 k-points, spin-polarised): from 18 s (1 step) to 48 s (4 steps) on 16 vCPUs (AMD EPYC), summing to 2.7 min."]}}